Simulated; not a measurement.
{"formula": "PbFe(SeO4)2", "space_group": "C2/m", "property": "lattice thermal conductivity", "of": {"temperature_K": 300}, "method": {"name": "harmonic phonons by finite displacements in r²SCAN+U", "program": "Our DFT code for the forces and phonopy 4.13 for the interpolation, with our own scripts for the force constants and sums", "known_error": "In our tests of r²SCAN, 11 of 136 crystals with a measured structure had an imaginary mode, and in 7 crystals whose lowest mode was at 20i to 73i cm⁻¹, VASP's lay within 9 cm⁻¹ of it."}, "notes": ["Its magnetic state has less symmetry than its space group, as has any distortion that comes with it, which can split modes, and where it makes two kinds of one named point, the softer is listed.", "Wavevectors q are in the reciprocal axes of the conventional cell.", "The vibrations are calculated without spin–orbit coupling, which can shift them with such heavy atoms.", "The remaining notes are on the crystal's structure and ground state.", "In our tests on oxides, the gap in r²SCAN with a U missed measured ones by 0.5 eV on average, and was about as often too wide as too narrow.", "With spin–orbit coupling a gap in r²SCAN+U is usually too narrow, so it needn't be nearer the real one than the gap without.", "r²SCAN+U can choose the wrong magnetic order, or give one to a crystal that really has none."], "caution": "Some of these results are doubtful; see the notes after them.", "structure": {"cell": {"a": 8.346, "b": 5.61, "c": 7.545, "beta": 94.3}, "sites": [["Pb", "2a", 0, 0, 0], ["Fe", "2c", 0, 0, 0.5], ["Se", "4i", 0.3704, 0, 0.7185], ["O", "4i", 0.2432, 0, 0.5436], ["O", "4i", 0.2935, 0, 0.9127], ["O", "8j", 0.016, 0.257, 0.2872]], "relaxed_in": "r²SCAN+U (U = 2.5 eV on Fe)", "starting_structure": "a calculated one, made by putting other elements into a structure from the Materials Project or the Crystallography Open Database and relaxing it with the learned potential PET-OMat"}, "values": {"conductivity_W_per_m_K": null}, "ground_state": {"method": "r²SCAN+U", "program": "our DFT code", "energy_above_hull_meV_per_atom": 54, "magnetic_order": "antiferromagnetic"}, "notes_on_the_results": {"notes": ["No conductivity was calculated, since the Boltzmann equation needs every phonon to be real.", "There are imaginary modes at 3 of the 8 wavevectors that were calculated. The lowest calculated mode is 34i cm⁻¹ at q = (0, 0, 1/2). It has 60% of its kinetic energy on Pb and 40% on O, and moves the atoms mostly along b. O moves furthest. So the crystal would distort at 0 K, unless zero-point motion prevents it. Heat can make such a structure stable, which harmonic phonons can't show."]}, "run_times": {"this_property": ["Our DFT code, r²SCAN+U single point, 178 runs (spin-polarised): from 16 s (24 atoms, 72 k-points) to 3.5 min (48 atoms, 36 k-points) on 16 vCPUs, summing to 4.2 h.", "Our DFT code, PBEsol+U single point, 3 runs (24 atoms, spin-polarised): from 12 s (30 k-points) to 45 s (112 k-points) on 16 vCPUs (Intel Xeon), summing to 72 s.", "Our DFT code, PBEsol+U single point, 2 runs (24 atoms, 16 k-points, spin-polarised, light settings): 21 to 23 s each on 4 vCPUs (Intel Xeon).", "Our DFT code, PBEsol+U search for the lowest filling of the orbitals, 2 runs (24 atoms, 8 k-points, spin-polarised, light settings): 24 to 31 s each on 4 vCPUs (Intel Xeon).", "Our DFT code, PBEsol+U relaxation (24 atoms, 30 k-points, spin-polarised, 9 steps): 19 s on 16 vCPUs (Intel Xeon).", "Our DFT code, PBEsol+U single point with band energies, 2 runs (24 atoms, 112 k-points, spin-polarised): 35 s (bands at 38 k-points) and 55 s (bands at 106 k-points) on 16 vCPUs (Intel Xeon).", "Our DFT code, PBEsol+U DFPT permittivity and Born charges with their ground state (24 atoms, 48 k-points, further k-points of its own for the field's response, spin-polarised): 4.4 min on 16 vCPUs (Intel Xeon).", "phonopy, phonon spectrum and thermal properties from given force constants (12 atoms): 6 s on 4 vCPUs (AMD EPYC).", "phonopy, phonon density of states from given force constants (12 atoms): 3 s on 4 vCPUs (AMD EPYC).", "Together these used 70 vCPU-hours."]}}